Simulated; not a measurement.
{"material": "amorphous SiO₂/largely crystalline HfO₂ with an oxide layer of 75% P and 25% Ba", "family": "dipole layers between amorphous silica and largely crystalline hafnia", "design": {"dopant": "P", "codopant": "Ba", "share": 25}, "added_cations_1e14_per_cm2": {"Ba": 1.81, "P": 5.44}, "method": "Learned potentials made this structure. NEP89 quenched the two films, and PET-MAD relaxed them, and then, with every mass set to 25 u, melted the middle of the stack at 5000 K, held it at 3200 K for 4.5 ps, cooled it to 1400 K in 9 ps and then to 100 K, and relaxed it. r²SCAN at 500 eV (PAW, Γ point, dipole correction) then relaxed it for up to 12 steps, towards 0.12 eV/Å. Atoms tagged 0 stayed where the potentials put them, and those tagged 2 moved as one body. The undoped stacks' and crystalline oxides' values were calculated beforehand in the DFT code, with the same PAW files. A threshold shift is the vacuum step of a blank, which is the same stack with a layer of HfO₂, less this stack's. In trials with P alone, no chain of bonds joined the silica to the hafnia in 3 of 16 cells. The shift of such a cell is that of two separate faces with the oxide between them, and not of a bonded gate stack.", "check_against_measurements": "This method missed its check: for six elements, differences between mean shifts were 0.32 V off, where 0.25 was allowed and predicting no change gives 0.44. That supports a large change's direction, and not its size. The other quantities are unchecked. No measured shift was compared for Ba. No measured shift was compared for P.", "limits": "There is no silicon channel, gate metal or fixed charge, and the layer was put at the interface by hand. The potentials have no explicit long-range electrostatics. PET-MAD's energies favour large dipoles more than r²SCAN's do, so it probably exaggerates differences between layers. The slab's free faces can set its gap. The melt's height is fixed by an assumed volume for each oxide, which the added thickness mostly repeats.", "note": "This is one small glass. Its step scatters from glass to glass by 0.6 to 1.2 V, depending on the layer, so only the mean of many is a prediction. A state's shares are as the DFT code divides it among the atoms, and another division would give other shares.", "zero_of_the_shifts": "The blank only adds HfO₂ to HfO₂, which should shift nothing, yet its vacuum step lies 0.26 ± 0.05 V from that of the stack with no layer, for an unknown cause. So the zero of these shifts is unsure by about that much, and those from the blank were mostly more negative than the measured ones.", "threshold_shift_of_all_cells_V": {"mean": -0.817, "standard_error": 0.097, "cells": 127, "mean_from_the_stack_with_no_layer": -0.553}, "r2SCAN": {"vacuum_step_hafnia_less_silica_eV": 0.145, "slab_gap_eV": 3.926, "highest_filled_state_shares": {"O": 0.96, "Si": 0.0, "Hf": 0.04, "P": 0.0, "Ba": 0.0}, "lowest_empty_state_shares": {"O": 0.69, "Si": 0.23, "Hf": 0.05, "P": 0.01, "Ba": 0.02}, "threshold_shift_V": -1.484, "largest_force_left_eV_per_angstrom": 0.096, "dopants": {"Ba": {"effective_coordination_number": 4.78, "oxygen_bond_angstrom": 2.647, "share_of_its_oxygens_on_Si": 0.1, "share_of_its_oxygens_on_Hf": 0.5}, "P": {"effective_coordination_number": 3.9, "oxygen_bond_angstrom": 1.537, "share_of_its_oxygens_on_Si": 0.17, "share_of_its_oxygens_on_Hf": 0.61}}, "Si_O_Si_bridges": 45, "oxygens_on_one_Si": 6, "O_O_bonds": 0}, "structure_from_the_learned_potentials": {"cell_angstrom": [10.5, 10.5, 31.0], "elements": "O Si O O O O Si O O O Si O O O Si O O Si O Si O Si O O O Si O Si Si O Si Si O O O O Si O O O O O Si O O O O O Si Si Si Si O O O O O O O O Si O O Si Si Si O O Si O Si O Hf O O O Hf Hf Hf O O O Hf Hf O O O Hf Hf O O Hf O O O O Hf O O Hf Hf Hf O O O O O O Hf O Hf O O O O O Hf O Hf Hf O Hf O Hf O O O O O O Hf O Hf O O O O O Hf Hf O O O O O O O P P O O O O O P O P O O O O O O Ba O O Ba P P", "tags": "1010111101100101101110101000101111011100001000010010101001000001011011002222222111221221121211111221122211222111212121212121212122112212121112111111111111111111111111111", "positions_angstrom": [[8.737, 3.37, 13.318], [9.276, 6.598, 9.116], [1.446, 10.294, 10.729], [2.996, 5.014, 5.399], [7.367, 1.885, 11.674], [7.857, 7.813, 12.444], [9.997, 4.281, 12.866], [9.895, 9.43, 12.039], [1.563, 6.036, 7.13], [8.569, 6.205, 10.539], [0.119, 0.292, 11.489], [9.256, 2.443, 7.684], [2.486, 1.594, 9.123], [7.738, 10.116, 13.391], [8.118, 1.306, 7.572], [7.604, 9.917, 10.808], [4.053, 4.971, 12.398], [5.619, 5.34, 8.67], [3.816, 0.718, 11.422], [2.843, 0.364, 10.129], [0.847, 3.665, 13.596], [3.418, 9.474, 7.653], [1.89, 2.719, 11.322], [8.483, 7.932, 8.598], [5.213, 0.613, 13.438], [4.455, 5.193, 6.102], [5.246, 6.572, 5.74], [1.819, 4.564, 6.466], [6.57, 0.178, 14.331], [4.248, 5.209, 7.76], [1.575, 2.39, 12.871], [1.245, 3.916, 10.415], [3.356, 7.253, 11.316], [10.41, 4.28, 11.293], [0.328, 7.123, 9.062], [6.746, 5.618, 12.577], [8.262, 9.299, 12.15], [2.406, 5.016, 10.315], [0.644, 3.569, 8.971], [4.739, 2.2, 7.816], [10.146, 8.079, 6.688], [4.772, 8.794, 7.077], [8.137, 6.296, 12.101], [6.522, 4.073, 8.151], [7.016, 1.912, 6.538], [3.622, 9.763, 9.256], [6.17, 6.789, 8.198], [7.23, 1.667, 14.548], [5.922, 2.996, 7.06], [5.887, 7.631, 6.824], [7.927, 0.972, 10.459], [8.675, 8.676, 7.172], [0.512, 1.161, 12.808], [8.685, 10.321, 7.221], [9.575, 1.082, 10.524], [0.257, 4.085, 6.363], [2.465, 3.141, 6.988], [9.432, 5.808, 13.004], [2.119, 8.528, 7.506], [7.323, 1.287, 8.987], [10.026, 3.853, 7.817], [3.101, 0.407, 6.92], [5.366, 3.873, 5.8], [5.442, 4.85, 13.177], [0.922, 7.451, 7.569], [7.35, 2.549, 13.161], [5.96, 3.345, 13.221], [9.201, 5.213, 8.217], [3.711, 5.77, 10.986], [5.107, 5.385, 10.179], [3.167, 1.871, 7.668], [7.318, 8.254, 6.334], [9.73, 2.482, 24.071], [8.376, 9.486, 25.532], [3.125, 5.982, 25.542], [8.375, 5.981, 25.533], [9.743, 5.981, 24.065], [7.074, 4.229, 25.171], [9.743, 9.483, 24.063], [7.26, 5.728, 20.774], [9.422, 7.633, 19.869], [6.966, 3.546, 18.645], [1.828, 7.731, 25.172], [7.08, 7.732, 25.163], [10.26, 9.702, 18.538], [8.317, 0.746, 23.582], [5.926, 2.484, 25.6], [5.486, 8.803, 17.114], [8.786, 8.013, 17.922], [3.067, 4.224, 23.591], [7.23, 9.16, 17.924], [1.821, 0.734, 25.179], [6.37, 8.254, 21.077], [4.225, 9.589, 22.028], [4.225, 6.13, 21.654], [1.529, 7.626, 20.492], [8.146, 7.572, 21.513], [0.673, 2.482, 25.601], [5.596, 4.23, 23.787], [3.523, 1.05, 18.414], [0.395, 6.009, 19.905], [4.491, 5.982, 24.069], [0.347, 4.229, 23.788], [5.935, 5.987, 25.591], [5.041, 7.464, 18.887], [1.324, 4.075, 18.089], [3.079, 7.734, 23.587], [5.595, 0.736, 23.787], [4.479, 2.483, 24.078], [9.868, 2.698, 21.886], [3.156, 0.751, 21.489], [1.492, 4.575, 20.929], [5.936, 9.48, 25.593], [10.122, 5.269, 15.794], [5.606, 7.734, 23.775], [1.157, 0.516, 21.113], [7.074, 0.735, 25.17], [4.152, 2.485, 22.012], [4.49, 9.484, 24.071], [0.593, 2.721, 20.332], [3.117, 2.485, 25.56], [0.406, 9.253, 20.497], [8.318, 4.223, 23.583], [8.461, 4.174, 21.443], [0.684, 5.986, 25.596], [9.685, 4.262, 19.786], [3.124, 9.485, 25.543], [2.623, 2.332, 20.087], [0.347, 0.736, 23.788], [3.066, 0.746, 23.592], [3.465, 4.265, 21.241], [7.701, 6.379, 18.081], [1.822, 4.229, 25.178], [8.367, 2.484, 25.551], [9.606, 5.964, 21.865], [0.358, 7.733, 23.778], [1.381, 7.098, 15.572], [8.33, 7.734, 23.578], [4.449, 8.026, 20.807], [6.131, 5.689, 19.002], [9.511, 9.189, 21.864], [0.683, 9.479, 25.594], [3.367, 5.099, 19.043], [10.125, 1.659, 18.896], [3.553, 2.968, 17.58], [4.552, 7.233, 16.085], [9.503, 7.712, 16.085], [0.135, 6.614, 16.246], [3.747, 0.557, 12.984], [5.395, 1.61, 19.375], [6.216, 9.619, 15.42], [5.238, 4.019, 20.16], [3.136, 5.152, 16.513], [1.613, 0.689, 17.748], [4.566, 5.721, 16.117], [3.01, 1.874, 13.504], [2.815, 4.269, 17.879], [3.414, 10.071, 19.801], [5.544, 5.12, 17.086], [4.333, 10.315, 17.186], [0.219, 6.617, 17.877], [7.143, 2.642, 20.958], [4.98, 5.244, 14.706], [1.691, 7.747, 13.09], [3.023, 9.86, 13.444], [9.837, 0.821, 16.576], [9.006, 3.412, 16.998], [0.09, 0.602, 17.836], [6.191, 2.835, 19.771]]}, "structure_after_r2SCAN": {"cell_angstrom": [10.5, 10.5, 31.0], "elements": "O Si O O O O Si O O O Si O O O Si O O Si O Si O Si O O O Si O Si Si O Si Si O O O O Si O O O O O Si O O O O O Si Si Si Si O O O O O O O O Si O O Si Si Si O O Si O Si O Hf O O O Hf Hf Hf O O O Hf Hf O O O Hf Hf O O Hf O O O O Hf O O Hf Hf Hf O O O O O O Hf O Hf O O O O O Hf O Hf Hf O Hf O Hf O O O O O O Hf O Hf O O O O O Hf Hf O O O O O O O P P O O O O O P O P O O O O O O Ba O O Ba P P", "tags": "1010111101100101101110101000101111011100001000010010101001000001011011002222222111221221121211111221122211222111212121212121212122112212121112111111111111111111111111111", "positions_angstrom": [[8.707, 3.321, 13.058], [9.276, 6.598, 9.116], [1.398, 10.304, 10.658], [2.996, 5.014, 5.399], [7.144, 1.884, 11.618], [7.835, 7.798, 12.476], [9.986, 4.258, 12.793], [9.878, 9.314, 11.89], [1.563, 6.036, 7.13], [8.605, 6.232, 10.548], [0.075, 0.23, 11.471], [9.256, 2.443, 7.684], [2.486, 1.594, 9.123], [7.799, 10.212, 13.209], [8.118, 1.306, 7.572], [7.551, 9.867, 10.719], [4.084, 4.994, 12.443], [5.619, 5.34, 8.67], [3.799, 0.717, 11.411], [2.825, 0.358, 10.128], [0.746, 3.552, 13.6], [3.418, 9.474, 7.653], [1.749, 2.606, 11.345], [8.483, 7.932, 8.598], [5.185, 0.559, 13.45], [4.455, 5.193, 6.102], [5.246, 6.572, 5.74], [1.819, 4.564, 6.466], [6.641, 0.17, 14.23], [4.248, 5.209, 7.76], [1.493, 2.267, 12.91], [1.29, 3.861, 10.41], [3.241, 7.165, 11.252], [10.543, 4.448, 11.285], [0.328, 7.123, 9.062], [6.752, 5.582, 12.449], [8.245, 9.252, 12.048], [2.557, 4.81, 10.267], [0.644, 3.569, 8.971], [4.739, 2.2, 7.816], [10.146, 8.079, 6.688], [4.772, 8.794, 7.077], [8.14, 6.29, 12.1], [6.522, 4.073, 8.151], [7.016, 1.912, 6.538], [3.622, 9.763, 9.256], [6.17, 6.789, 8.198], [7.244, 1.659, 14.469], [5.922, 2.996, 7.06], [5.887, 7.631, 6.824], [7.838, 0.956, 10.484], [8.675, 8.676, 7.172], [0.484, 0.997, 12.846], [8.685, 10.321, 7.221], [9.484, 1.097, 10.624], [0.257, 4.085, 6.363], [2.465, 3.141, 6.988], [9.385, 5.76, 13.047], [2.119, 8.528, 7.506], [7.323, 1.287, 8.987], [10.026, 3.853, 7.817], [3.101, 0.407, 6.92], [5.366, 3.873, 5.8], [5.481, 4.941, 13.221], [0.922, 7.451, 7.569], [7.28, 2.56, 13.11], [5.955, 3.429, 13.375], [9.201, 5.213, 8.217], [3.726, 5.708, 10.992], [5.136, 5.385, 10.182], [3.167, 1.871, 7.668], [7.318, 8.254, 6.334], [10.359, 2.928, 24.052], [9.004, 9.932, 25.512], [3.753, 6.428, 25.522], [9.004, 6.427, 25.513], [10.372, 6.427, 24.045], [7.702, 4.675, 25.151], [10.372, 9.929, 24.043], [7.89, 6.162, 20.712], [9.961, 8.092, 19.813], [7.543, 3.968, 18.555], [2.457, 8.177, 25.152], [7.709, 8.178, 25.143], [10.791, 10.138, 18.438], [8.945, 1.192, 23.562], [6.554, 2.93, 25.58], [5.929, 9.126, 17.146], [9.334, 8.416, 17.862], [3.696, 4.67, 23.571], [7.749, 9.502, 17.761], [2.449, 1.18, 25.159], [6.991, 8.708, 21.035], [4.855, 10.027, 22.016], [4.851, 6.554, 21.62], [2.077, 8.111, 20.481], [8.748, 8.028, 21.494], [1.301, 2.928, 25.581], [6.224, 4.675, 23.767], [4.166, 1.432, 18.387], [0.969, 6.47, 20.004], [5.119, 6.428, 24.049], [0.976, 4.675, 23.769], [6.564, 6.433, 25.572], [5.629, 7.827, 18.89], [1.872, 4.293, 18.133], [3.708, 8.18, 23.567], [6.223, 1.182, 23.767], [5.107, 2.929, 24.058], [10.5, 3.153, 21.851], [3.794, 1.176, 21.482], [2.093, 5.021, 20.939], [6.565, 9.926, 25.573], [10.918, 5.75, 15.673], [6.234, 8.18, 23.755], [1.804, 0.913, 21.066], [7.702, 1.181, 25.15], [4.795, 2.912, 21.987], [5.119, 9.93, 24.051], [1.222, 3.165, 20.28], [3.745, 2.931, 25.54], [0.953, 9.727, 20.425], [8.946, 4.669, 23.563], [9.078, 4.598, 21.43], [1.312, 6.431, 25.576], [10.285, 4.706, 19.762], [3.753, 9.931, 25.523], [3.244, 2.767, 20.095], [0.975, 1.182, 23.768], [3.694, 1.192, 23.572], [4.077, 4.684, 21.233], [8.309, 6.727, 17.973], [2.451, 4.675, 25.158], [8.996, 2.93, 25.531], [10.234, 6.417, 21.822], [0.986, 8.179, 23.758], [2.069, 7.656, 15.697], [8.959, 8.18, 23.558], [5.069, 8.464, 20.814], [6.752, 6.076, 18.947], [10.111, 9.631, 21.827], [1.311, 9.925, 25.574], [3.878, 5.462, 19.044], [10.721, 2.062, 18.887], [4.157, 3.344, 17.583], [4.87, 7.595, 16.162], [10.149, 8.109, 16.073], [0.83, 7.07, 16.292], [3.728, 0.499, 12.971], [6.02, 2.027, 19.346], [6.48, 9.533, 15.274], [5.846, 4.442, 20.114], [3.54, 5.469, 16.55], [2.234, 1.06, 17.791], [4.936, 6.099, 16.133], [2.957, 1.794, 13.508], [3.346, 4.588, 17.911], [4.124, 10.472, 19.767], [6.01, 5.539, 17.023], [4.994, 10.793, 17.089], [0.821, 6.969, 17.897], [7.786, 3.091, 20.873], [5.193, 5.64, 14.667], [1.673, 7.651, 13.156], [3.013, 9.774, 13.348], [10.535, 1.364, 16.511], [9.762, 3.995, 17.11], [0.703, 1.044, 17.795], [6.802, 3.266, 19.711]]}, "run_times": ["melt and quench of 2 cells with the learned potential PET-MAD, 64 runs (169 atoms): 2,009 to 7,471 s each on 4 vCPUs (AMD EPYC, Intel Xeon).", "r²SCAN relaxation, 128 runs (169 atoms): 152 to 1,384 s each on 16 vCPUs (AMD EPYC, Intel Xeon).", "HSE06 single point, 4 runs (169 atoms): 619 to 763 s each on 16 vCPUs (AMD EPYC)."]}